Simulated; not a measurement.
{"formula": "Zn2IBr3", "space_group": "Pmm2", "property": "refractive index and optical absorption", "method": {"name": "r²SCAN+rVV10 by independent particles, moved to HSE06's gap, without excitons, local fields, phonons or spin–orbit coupling", "program": "dft", "known_error": "In our tests on 54 crystals with direct gaps over 1.2 eV, it missed the refractive index measured below the gap by 3% on average, while Abbe numbers were about a quarter too high, and absorption near the edge was often only half the measured."}, "notes": ["Local fields would lower the index and the absorption most for light polarised perpendicular to its layers. In our tests on four layered semiconductors, that index less the one within the layers was 0.2 to 0.6 too high, so a large birefringence may be half the real one, and a small one many times too small or of the wrong sign. If p, d or f levels of I form a band edge, spin–orbit coupling mixes them, which can brighten a weak or forbidden transition, though not one that parity forbids, and can shrink the spread between polarisations.", "The onsets share the error of HSE06's gap. In our tests on 31 oxides and halides of Zn, Cd, Ga, In, Ge, Sn or Sb, HSE06's gap was nearly always narrower than the measured one, by 0.55 eV on average.", "The remaining notes are on the crystal's structure and ground state.", "The gap of a halide in r²SCAN+rVV10 is typically 25 to 35% too narrow, by our tests."], "caution": "Some of these results are doubtful; see the notes after them.", "structure": {"cell": {"a": 3.902, "b": 3.973, "c": 11.589}, "sites": [["Zn", "1a", 0, 0, 0], ["Zn", "1d", 0.5, 0.5, 0.4813], ["I", "1b", 0, 0.5, 0.8568], ["Br", "1b", 0, 0.5, 0.3574], ["Br", "1c", 0.5, 0, 0.1256], ["Br", "1c", 0.5, 0, 0.6033]], "relaxed_in": "r²SCAN+rVV10", "starting_structure": "a calculated one from the Open Quantum Materials Database"}, "values": {"refractive_index_at_long_wavelengths": 1.96, "electronic_permittivity": 3.85, "refractive_index_at_589_nm": 2.02, "refractive_index_at_589_nm_by_polarisation": {"along a": 1.99, "along b": 2.04, "along c": 2.02}, "birefringence_at_long_wavelengths": 0.046, "birefringence_at_589_nm": 0.056, "abbe_number": 25, "onset_of_direct_absorption_at_1_per_μm_eV": 3.88, "onset_above_band_gap_eV": 0.87, "onset_of_direct_absorption_at_10_per_μm_eV": 5.09, "direct_absorption_at_589_nm_per_μm": 0, "efficiency_of_an_ideal_solar_cell_0.5_μm_thick_by_direct_absorption_percent": 0.7}, "ground_state": {"method": "r²SCAN+rVV10", "program": "dft", "energy_above_hull_meV_per_atom": 12, "magnetic_order": "none"}, "notes_on_the_results": {"notes": ["Every transition is moved up by 0.68 eV, which makes the least direct gap 3.29 eV, as in HSE06. The band gap in HSE06 is 3.01 eV, and without phonons nothing is absorbed between the two.", "The transition across r²SCAN+rVV10's least direct gap, at Γ, is weak: its Kane energy 2|p|²/m is 0.55 eV, as a mean over polarisations (1.7 along a, 0.00 along b and 0.00 along c). The first transition at that point whose mean Kane energy is 1 eV or more lies 0.54 eV higher.", "Direct absorption that is under 1 per μm, but can still matter in a thick piece, begins at the least direct gap of 3.29 eV.", "Some polarisation reaches 1 per μm at 3.43 eV, and at 4.19 eV all of them do, a spread of 0.76 eV. By axis, it is first reached at 3.43 eV along a, 3.86 eV along b and 4.19 eV along c.", "Up to 10 eV, the mean ε₂, smoothed by 0.1 eV, has peaks of 4.8 at 6.6 eV and 6.5 at 8.2 eV.", "Sunlight (AM1.5G) offers 1.8 mA/cm² above the band gap of 3.01 eV, of which a film 500 nm thick on a mirror, with no reflection at its front, absorbs 0.3 by direct transitions. With only the radiative loss of a perfect absorber with that gap, a film's efficiency would be 0.7%.", "Spin–orbit coupling, which is left out, narrows the least direct gap by 0.16 eV, and may move the onsets by as much."]}, "run_times": {"this_property": ["HSE06 single point with band energies (6 atoms, 50 k-points, bands at 4 k-points): 20 s on 16 vCPUs (Intel Xeon).", "r²SCAN+rVV10 single point with independent-particle optics (6 atoms, 100 k-points, 50-point k-mesh for the optics, 64 bands, k·p interpolation between the k-points): 46 s on 4 vCPUs (Intel Xeon).", "r²SCAN+rVV10 single point with independent-particle optics (6 atoms, 100 k-points, 1 k-point for the optics, 14 empty bands): 30 s on 4 vCPUs (Intel Xeon).", "Together these used 10 vCPU-minutes."]}}